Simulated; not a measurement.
{"formula": "Fe3RuIr12", "space_group": "P4/mmm", "property": "altermagnetism and spin splitting", "method": {"name": "r²SCAN", "program": "dft", "known_error": "Its classing of a given order agreed with a second analysis for all 137 antiferromagnets in our tests, so it is as sure as the calculated order and structure."}, "notes": ["The values leave out spin–orbit coupling.", "The remaining notes are on the crystal's structure and ground state.", "r²SCAN puts the magnetic metals Cr, Fe and Co too low in energy beside many of their compounds, so one that has been made can seem unstable, most of all where that element is among its competing phases.", "r²SCAN can give a metal moments that are too large, or that the real one lacks, and can choose the wrong order."], "caution": "The crystal's structure or ground state is in some doubt; see the notes after the results.", "structure": {"cell": {"a": 3.808, "c": 15.291}, "sites": [["Fe", "1a", 0, 0, 0], ["Fe", "2g", 0, 0, 0.2466], ["Ru", "1b", 0, 0, 0.5], ["Ir", "1c", 0.5, 0.5, 0], ["Ir", "1d", 0.5, 0.5, 0.5], ["Ir", "2h", 0.5, 0.5, 0.25], ["Ir", "4i", 0, 0.5, 0.1249], ["Ir", "4i", 0, 0.5, 0.3757]], "relaxed_in": "r²SCAN", "starting_structure": "a calculated one from the Alexandria database"}, "values": {"is_altermagnet": false, "largest_spin_moment_within_a_sphere_μB": 3.26}, "ground_state": {"method": "r²SCAN", "program": "dft", "energy_above_hull_meV_per_atom": 13, "magnetic_order": "antiferromagnetic"}, "notes_on_the_results": {"notes": ["In the calculated order, spins are opposed in all of the Fe1–Fe2 pairs at 3.77 Å and in half of the Fe1–Fe1 pairs at 3.81 Å. An element's sites are numbered as they come in the structure. The real crystal's pattern can be another.", "It isn't an altermagnet, since a translation takes one spin's atoms to the other's, which makes the two spins' bands the same at every k-point. None of the orders that were searched is one.", "The remaining notes are on the crystal's structure and ground state.", "In its magnetic order, a distortion strains the crystal by up to 0.2%, which is averaged out in the structure that is given."]}}